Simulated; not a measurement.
{"formula": "Ca4AsNSe", "space_group": "I4mm", "property": "dielectric response", "method": {"name": "r²SCAN perturbation theory, at 0 K", "program": "dft", "known_error": "In our tests against measurements, in r²SCAN, electronic permittivities of main-group and closed-shell compounds were typically 4% too high (65 crystals), and static ones from 20 to 40 were 16% off (20, mostly measured at room temperature)."}, "notes": ["In our tests on crystals that have gaps under 1.5 eV and no Pb or Bi, the electronic permittivity was up to 40% off.", "The indices and the reflectance, at normal incidence, hold well below the gap and above the vibrations, and the polarisability is by Clausius and Mossotti's relation. A single permittivity is a mean over directions, and the single index and the reflectance follow from the mean electronic permittivity. The principal indices are listed lowest first, and the birefringence is their spread.", "Tensors have x along a and y in the plane of a and b, and a Born tensor is that of the atom at its site's listed position, with a row for each direction of the field. An element's sites are numbered in the structure's order.", "The listed frequencies are harmonic, at Γ and transverse, with each degenerate set given once. Stability away from Γ wasn't calculated.", "The static permittivity is for a cell that keeps its shape, so it leaves out any part from a piezoelectric strain.", "The remaining notes are on the crystal's structure and ground state.", "The gap in r²SCAN is typically 20 to 30% too narrow, by our tests."], "caution": "Some of these results are doubtful; see the notes after them.", "structure": {"cell": {"a": 4.637, "c": 15.121}, "sites": [["Ca", "2a", 0, 0, 0], ["Ca", "2a", 0, 0, 0.3279], ["Ca", "4b", 0, 0.5, 0.1597], ["As", "2a", 0, 0, 0.5237], ["N", "2a", 0, 0, 0.1725], ["Se", "2a", 0, 0, 0.8047]], "relaxed_in": "r²SCAN", "starting_structure": "a calculated one from the Alexandria database"}, "values": {"static_permittivity": 22.7, "electronic_permittivity": 6.47, "ionic_permittivity": 16.2, "refractive_index": 2.54, "principal_refractive_indices": [2.481, 2.575, 2.575], "birefringence": 0.094, "reflectance_below_the_gap": 0.19, "electronic_polarisability_Å3_per_formula_unit": 25.1, "static_permittivity_tensor": [[26.6, 0, 0], [0, 26.6, 0], [0, 0, 14.9]], "electronic_permittivity_tensor": [[6.63, 0, 0], [0, 6.63, 0], [0, 0, 6.16]], "born_charges_e": [{"site": "Ca1", "mean": 2.37, "tensor": [[2.42, 0, 0], [0, 2.42, 0], [0, 0, 2.27]]}, {"site": "Ca2", "mean": 2.48, "tensor": [[2.25, 0, 0], [0, 2.25, 0], [0, 0, 2.95]]}, {"site": "Ca3", "mean": 2.23, "tensor": [[2.48, 0, 0], [0, 2.39, 0], [0, 0, 1.82]]}, {"site": "As", "mean": -2.94, "tensor": [[-3.08, 0, 0], [0, -3.08, 0], [0, 0, -2.67]]}, {"site": "N", "mean": -3.83, "tensor": [[-3.97, 0, 0], [0, -3.97, 0], [0, 0, -3.56]]}, {"site": "Se", "mean": -2.53, "tensor": [[-2.48, 0, 0], [0, -2.48, 0], [0, 0, -2.62]]}], "infrared_active_frequencies_cm-1": [84, 98, 125, 142, 150, 175, 197, 256, 261, 371, 439], "permittivity_that_each_adds": [7.0, 2.88, 0.36, 1.39, 0.49, 1.46, 0.15, 0.21, 0.42, 0.62, 1.27], "other_optical_frequencies_cm-1": [150], "highest_polar_longitudinal_frequency_cm-1": 507}, "ground_state": {"method": "r²SCAN", "program": "dft", "energy_above_hull_meV_per_atom": 34, "magnetic_order": "none"}, "notes_on_the_results": {"notes": ["The k-mesh may be coarse for the vibrations. It wasn't refined further, since a small error in their forces would change the static permittivity by under 4%.", "Of the 16.2 that the ions add to the mean permittivity, 7.00 comes from the vibration at 84 cm⁻¹ (kinetic energy 63% Se and 36% Ca), 2.88 from that at 98 cm⁻¹ (54% As and 37% Ca) and 1.46 from that at 175 cm⁻¹ (62% As and 38% Ca). The polar vibrations' mean frequency, weighted by what each adds and taken over inverse squares, is 104 cm⁻¹.", "The lowest optical vibration's kinetic energy is 63% Se and 36% Ca, and the highest one's 81% N and 19% Ca."]}, "run_times": {"this_property": ["r²SCAN DFPT Γ-point phonons, permittivity and Born charges with their ground state (7 atoms, 100 k-points, further k-points of its own for the field's response): 53 s on 16 vCPUs (Intel Xeon)."]}}